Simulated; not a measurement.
{"formula": "Cu2InGaO4", "space_group": "P-3m1", "property": "point defect", "of": {"defect": "O vacancy", "site": ["O", "2d", "1/3", "2/3", 0.0992]}, "method": {"name": "HSE06 supercell at one k-point, with the atoms held where r²SCAN left them after a search in PBEsol, and corrected for its size", "program": "VASP 6.6.1, with our DFT code for the band gap and the permittivities, and pydefect 0.10.1 for the correction", "known_error": "Seven anion vacancies' levels were 0.5 eV from measured ones on average."}, "notes": ["VASP then ran HSE06 on one of the defect's structures and on the perfect cell, with the atoms held. Those are the states that were stable in r²SCAN or might become so, and the hybrid hasn't tested any other charge. The valence-band top is the perfect cell's highest level, moved by r²SCAN's step from its k-point to the true top, and the gap of 1.9 eV is HSE06's by our DFT code.", "The remaining notes are on the crystal's structure and ground state.", "r²SCAN binds monovalent Cu in oxides too weakly against divalent Cu and the metal, by about 0.1 eV for each Cu atom in our test against measurement. So it makes Cu₂O unstable against CuO and Cu, though the real one is stable.", "r²SCAN puts Cu's and Ag's filled d levels too high, so such a compound's gap is typically 0.8 to 1.5 eV too narrow, and can close."], "caution": "Some of these results are doubtful; see the notes after them.", "values": {"host_band_gap_eV": 1.86, "stable_charges": [0], "further_charges_may_be_stable": true, "transition_levels": []}, "structure": {"cell": {"a": 3.132, "c": 11.548}, "sites": [["Cu", "2d", "1/3", "2/3", 0.2584], ["In", "1a", 0, 0, 0], ["Ga", "1b", 0, 0, 0.5], ["O", "2d", "1/3", "2/3", 0.0992], ["O", "2d", "1/3", "2/3", 0.4177]], "relaxed_in": "r²SCAN", "starting_structure": "a calculated one from the Open Quantum Materials Database"}, "ground_state": {"method": "r²SCAN", "program": "our DFT code", "energy_above_hull_meV_per_atom": 66, "magnetic_order": "none"}, "notes_on_the_results": {"notes": ["Charges from +2 to 0 were calculated, in a supercell of 96 atoms whose images lie 10.9 Å apart. There, at one mean-value k-point, away from Γ, VASP relaxed six defect structures with PBEsol, and then, with r²SCAN, the best at each charge that the defect held. A relaxation stops, often at its first step in the second functional, once it is predicted to gain under 4 meV more in the first or 8 meV in the second, and that gain is counted. One that runs out of steps may have up to 50 meV left. The size correction (after Kumagai and Oba) uses a static permittivity of 6.7 to 11.0 by axis. Of two sites it is on the one that is lowest at a charge of +2, by 0.85 eV in PBEsol. Its other charges were started only there, and on another site its levels may differ.", "The defect seems to be neutral at every Fermi level, with no level found in the gap. No positive state was found to be stable in the gap. No negative state was found to be stable in the gap.", "Counting from the valence-band top, the study from r²SCAN's energies, in the same gap, has no level in the gap.", "At a charge of 0, its nearest Cu (at first 1.84 Å away) moves about 0.3 Å inwards, and its 3 nearest In (at first 2.14 Å away) move about 0.15 Å inwards.", "No run was made at a negative charge, since the search stops where PBEsol shows no level of the defect's own for more electrons, so such a state isn't ruled out.", "The study in r²SCAN has these doubts, which the hybrid hasn't tested. A separate search, for the crystal's doping limits, found this defect lower, with a formation energy at the valence-band top of 1.89 eV at a charge of +2, though perhaps on another site. So a stable charge or a level may be missing or wrong here."]}, "run_times": {"this_property": ["Our DFT code, r²SCAN single point (8 atoms, 144 k-points): 7 s on 4 vCPUs (Intel Xeon Platinum 8488C).", "Our DFT code, HSE06 single point with band energies (8 atoms, 225 k-points, bands at 3 k-points): 48 s on 16 vCPUs (AMD EPYC).", "Our DFT code, r²SCAN single point with band energies (8 atoms, 225 k-points, bands at 4 k-points): 7 s on 4 vCPUs (AMD EPYC).", "Our DFT code, r²SCAN DFPT Γ-point phonons, permittivity and Born charges with their ground state (8 atoms, 225 k-points, further k-points of its own for the field's response): 33 s on 16 vCPUs (AMD EPYC).", "pydefect, finite-size charge corrections, 4 runs: 2 to 3 s each on 4 vCPUs (AMD EPYC), summing to 9 s.", "Its runs, timed or not, include those on the perfect crystal, and the semilocal search for the defect's structures."]}}